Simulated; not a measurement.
{"formula": "KYCdTe3", "space_group": "Cmcm", "property": "relaxed structure and formation energy", "method": {"name": "r²SCAN+rVV10", "program": "dft"}, "notes": ["A learned potential took the relaxation's first steps, and DFT finished it. No distortion of lower symmetry was looked for, except any that an order of spins or orbitals brings, so the crystal may be unstable against one.", "The values with spin–orbit coupling rest on a further run, with no atom moved. All the others leave it out.", "The hull is built from a list of measured and predicted phases of these elements, in the same method. Most of those were relaxed by a learned potential and then loosely by DFT, which in a few left the potential's cell as it was.", "In our tests the cohesive energies of 22 transition metals missed by 0.4 eV per atom on average, and a compound carries its elements' errors in proportion.", "A label such as Te1 counts that element's sites, in the structure's order.", "The formation energy is relative to bcc K, hcp Y (ferromagnetic in r²SCAN+rVV10, unlike the real metal; the moments lower that metal by about 40 meV per Y atom), hcp Cd and trigonal Te.", "Our list of phases has no other structure of this formula, so none was compared.", "The gap in r²SCAN+rVV10 is typically 20 to 30% too narrow, by our tests.", "With spin–orbit coupling a gap in r²SCAN+rVV10 is usually too narrow, so it needn't be nearer the real one than the gap without."], "structure": {"cell": {"a": 4.459, "b": 15.508, "c": 11.724}, "sites": [["K", "4c", 0, 0.2449, 0.25], ["Y", "4a", 0, 0, 0], ["Cd", "4c", 0, 0.5365, 0.25], ["Te", "4c", 0, 0.9226, 0.25], ["Te", "8f", 0, 0.3658, 0.5508]], "relaxed_in": "r²SCAN+rVV10", "before_relaxation": {"source": "a calculated one from the Alexandria database", "space_group": "Cmcm", "cell": {"a": 4.498, "b": 16.06, "c": 11.835}, "sites": [["K", "4c", 0, 0.2433, 0.25], ["Y", "4a", 0, 0, 0], ["Cd", "4c", 0, 0.5346, 0.25], ["Te", "4c", 0, 0.9232, 0.25], ["Te", "8f", 0, 0.3701, 0.5504]]}}, "values": {"formation_energy_eV_per_atom": -1.26, "energy_above_hull_meV_per_atom": 23, "cohesive_energy_eV_per_atom": 3.61, "band_gap_eV": 1.8, "gap_is_direct": false, "least_direct_gap_eV": 1.87, "density_g_per_cm3": 5.11, "volume_Å3_per_atom": 33.78, "magnetic_order": "none", "formation_energy_with_spin_orbit_eV_per_atom": -1.252, "band_gap_with_spin_orbit_eV": 1.57, "least_direct_gap_with_spin_orbit_eV": 1.63, "dimensions_of_bonding": 3, "is_polar": false, "nearest_neighbours_Å": {"Cd–Te": 2.78, "Y–Te": 3.11, "K–Te": 3.54}, "neighbours": {"K": "8 Te (2 at 3.54, 4 at 3.66 and 2 at 3.99 Å) and 2 Cd at 3.93 Å", "Y": "6 Te (4 at 3.11 and 2 at 3.17 Å) [YTe₆ octahedron, angles 86 to 94°]", "Cd": "4 Te (2 at 2.78 and 2 at 2.84 Å) [CdTe₄ tetrahedron, angles 103 to 114°]", "Te1": "2 Cd at 2.84 Å (103° apart), 2 Y at 3.17 Å and 2 K at 3.54 Å", "Te2": "1 Cd at 2.78 Å, 2 Y at 3.11 Å and 3 K (2 at 3.66 and 1 at 3.99 Å)"}, "shortest_distances_of_other_pairs_Å": {"Y–Cd": 3.73}, "lowest_mixture_of_other_formulas": [{"formula": "KYTe2", "space_group": "R-3m", "share_of_atoms": 0.667, "formation_energy_eV_per_atom": -1.666, "structure_is_from": "the Materials Project"}, {"formula": "CdTe", "space_group": "F-43m", "share_of_atoms": 0.333, "formation_energy_eV_per_atom": -0.517, "structure_is_from": "the Materials Project"}], "energy_above_that_mixture_meV_per_atom": 23}, "notes_on_the_results": {"notes": ["Through its 6 Te, Y shares edges with 2 Y and 4 Cd, and corners with 2 Y (Y–Te–Y 135°). Through its 4 Te, Cd shares edges with 4 Y, and corners with 2 Cd (Cd–Te–Cd 103°). That count leaves out K.", "No moments survive from a start with parallel spins.", "The band gap is indirect, from Γ to the zone-boundary point k = (0, 1, 0). The least direct gap lies at Γ. Here k is in the reciprocal axes of the conventional cell."], "on_the_method": {"known_error": "On compounds with a large volume per atom in our tests, it missed measured formation enthalpies by 0.06 eV per atom and volumes by 1.7% on average. Its competing phases and elements may have used any of our builds. Put on one zero, their energies agreed within 0.13 meV per atom in nine of ten, but about one magnetic run in fifty ended in another state."}}, "run_times": {"relaxation_and_ground_state": ["The learned potential PET-MAD, first guess at the structure, which DFT may not use (12 atoms): 15 s on 4 vCPUs (AMD EPYC).", "r²SCAN+rVV10 single point, 3 runs (12 atoms): from 18 s (20 k-points) to 37 s (24 k-points, spin-polarised) on 4 vCPUs (Intel Xeon), summing to 88 s.", "r²SCAN+rVV10 relaxation (12 atoms, 24 k-points, 6 steps): 41 s on 4 vCPUs (Intel Xeon).", "r²SCAN+rVV10 single point with band energies (12 atoms, 24 k-points, bands at 49 k-points): 11 s on 16 vCPUs (Intel Xeon).", "r²SCAN+rVV10 single point with band energies (12 atoms, 24 k-points, bands at 8 k-points): 19 s on 4 vCPUs (Intel Xeon).", "r²SCAN+rVV10+SOC single point with band energies, 2 runs (12 atoms, 20 k-points): 23 s (bands at 7 k-points) and 25 s (with a search for the band edges over many further k-points) on 16 vCPUs (Intel Xeon).", "Together these used 27 vCPU-minutes."]}}